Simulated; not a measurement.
{"formula": "RbHo2Cu3S5", "space_group": "Cmcm", "property": "orbital make-up of the electronic states", "method": {"name": "r²SCAN, with Löwdin's projections of the states", "program": "our DFT code", "known_error": "In our tests on 61 crystals, our DFT code and VASP agreed within 0.05 eV on a centre and 1 point on a share nine times in ten, but another choice of orbitals often changes a share by 10 to 60% of itself, and typically moves a centre by 0.1 eV, or by 0.3 for an early metal's d and 0.7 for a metal's p."}, "notes": ["Our DFT code projects the states on free atoms' orbitals, made orthogonal by Löwdin's method, and our own script averages over energy, so counts and shares are approximate.", "A shell's centre is the mean energy of the middle 80% of its filled states, over all its element's atoms, and its marks are the means around their 10% and 90% points. Its count includes its share of the bonds, so a formally empty shell has one too.", "Energies are from the valence-band top, and states are counted down to −12 eV, or −17 for Rb 4p, Ho 5d and S 3p. A shell may have gaps between its marks, so its centre is a mean and needn't be a level. Weight in a distant band can pull a mark far out, and the centre too.", "The shares of the highest filled and the lowest empty state are means over any states that are degenerate with them. Those within 0.3 eV can differ, since a flatter band nearby can outweigh that state.", "The rest of the states lies in shells that aren't named, such as most elements' outer s, or in no orbital, as between the atoms. Most metals' empty p shells aren't projected on, so their neighbours' counts and shares take in part of that weight.", "The d shell of Ho is wide enough to take in part of the neighbours' states, so its weight in the filled states can be too high.", "These states are calculated without spin–orbit coupling, which would split Rb 4p.", "The remaining notes are on the crystal's structure and ground state.", "Ho is calculated as trivalent, with its 4f electrons held in the core, so their moment and levels are left out. Its PAW file is pslibrary's, regenerated with an added f projector that was set by agreement with VASP.", "r²SCAN puts Cu's and Ag's filled d levels too high, so such a compound's gap is typically 0.6 to 1.1 eV too narrow, and can close."], "values": {"filled_shells": {"Rb 4p": {"electrons_per_atom": 6.0, "centre_eV": -11.04, "lower_mark_eV": -11.3, "upper_mark_eV": -11.0}, "Ho 5d": {"electrons_per_atom": 2.0, "centre_eV": null, "lower_mark_eV": null, "upper_mark_eV": -1.2}, "Cu 3d": {"electrons_per_atom": 9.7, "centre_eV": -1.93, "lower_mark_eV": -3.8, "upper_mark_eV": -0.8}, "S 3p": {"electrons_per_atom": 4.9, "centre_eV": -3.41, "lower_mark_eV": -5.2, "upper_mark_eV": -0.9}}, "shares_within_0.3_eV_of_the_valence_band_top_percent": {"Cu 3d": 48, "S 3p": 47, "Ho 5d": 2, "the rest": 3}, "shares_within_0.3_eV_of_the_conduction_band_bottom_percent": {"Ho 5d": 61, "S 3p": 12, "Cu 3d": 8, "the rest": 18}, "shares_of_the_highest_filled_state_percent": {"S 3p": 54, "Cu 3d": 44, "Ho 5d": 1, "the rest": 1}, "shares_of_the_lowest_empty_state_percent": {"Ho 5d": 56, "S 3p": 11, "Cu 3d": 9, "the rest": 24}}, "structure": {"cell": {"a": 3.922, "b": 13.843, "c": 16.447}, "sites": [["Rb", "4c", 0, 0.0653, 0.25], ["Ho", "8f", 0, 0.1928, 0.5932], ["Cu", "4c", 0, 0.3459, 0.25], ["Cu", "8f", 0, 0.4174, 0.5368], ["S", "4c", 0, 0.7624, 0.25], ["S", "8f", 0, 0.167, 0.0688], ["S", "8f", 0, 0.4382, 0.1136]], "relaxed_in": "r²SCAN", "starting_structure": "a measured one from the Crystallography Open Database"}, "ground_state": {"method": "r²SCAN", "program": "our DFT code", "energy_above_hull_meV_per_atom": 0, "magnetic_order_without_4f_moments": "none"}, "notes_on_the_results": {"notes": ["Part of Ho 5d lies far down, among the s bands, which pull its lower mark down to −12.8 eV, and can pull its centre too, which comes out at −4.38 eV, so neither is given as a value.", "The highest energy at which Rb 4p holds most of the states is −10.87 eV, and the next band begins 4.70 eV above that."]}, "run_times": {"this_property": ["Our DFT code, r²SCAN single point with density of states (22 atoms, 147 k-points, 900-point k-mesh for the density of states): 1.9 min on 16 vCPUs (AMD EPYC)."]}}